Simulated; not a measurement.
{"formula": "FePt4Au", "space_group": "P4/mmm", "property": "magnetocrystalline anisotropy and orbital moments", "method": {"name": "r²SCAN with spin–orbit coupling, in the projected form, by second variation, summed by tetrahedra", "program": "dft", "known_error": "On 20 ferromagnetic metals in our tests, given their measured structures and orders, it had the measured easy direction for 16 and the anisotropy constant within a factor of two for 10, but another order can reverse its sign. r²SCAN has no unique form for spins that can tilt. On 60 random magnets with small cells, in the DFT code but with smearing, older PAW data and coarser k-meshes, the spin–orbit part in its multicollinear form, which we trust less, differed from the projected form's by a median of 21%, and had the other sign for 6. In the projected form, second variation came within 10% of self-consistent runs for 56 of the 58 of those that had both."}, "notes": ["The anisotropy field is 2K/M, the magnetic hardness is √(K/μ₀M²), and the bound on the energy product is for a coercivity as large as that field.", "With so heavy an element, second variation can be a third off a self-consistent result.", "The anisotropy is for 0 K, and includes the dipolar energy. We haven't tested the orbital moments against measurements.", "An element's sites are numbered as they come in the structure.", "The remaining notes are on the crystal's structure and ground state.", "r²SCAN puts the magnetic metals Cr, Fe and Co too low in energy beside many of their compounds, so one that has been made can seem unstable, most of all where that element is among its competing phases.", "r²SCAN can give a metal moments that are too large, or that the real one lacks, and can choose the wrong order."], "caution": "The crystal's structure or ground state is in some doubt; see the notes after the results.", "values": {"anisotropy_constant_MJ_per_m3": 3.88, "anisotropy_energy_meV_per_magnetic_atom": 2.2, "easy_axis": "c", "direction_is_clear_of_the_k_point_error": true, "anisotropy_field_T": 18, "magnetic_hardness_parameter": 4.16, "bound_on_the_energy_product_kJ_per_m3": 56, "spin_magnetisation_T": 0.53, "orbital_moments_μB": {"spins along c": {"Fe": 0.065, "Pt1": 0.008, "Pt2": 0.059, "Au": 0.002}, "spins along a": {"Fe": 0.068, "Pt1": 0.014, "Pt2": 0.071, "Au": 0.006}}}, "structure": {"cell": {"a": 2.764, "c": 11.933}, "sites": [["Fe", "1a", 0, 0, 0], ["Pt", "2g", 0, 0, 0.3221], ["Pt", "2h", 0.5, 0.5, 0.1504], ["Au", "1d", 0.5, 0.5, 0.5]], "relaxed_in": "r²SCAN", "starting_structure": "a calculated one from the Alexandria database"}, "ground_state": {"method": "r²SCAN", "program": "dft", "energy_above_hull_meV_per_atom": 85, "magnetic_order": "ferromagnetic", "kind_of_order_is_decided_in_this_method": false}, "notes_on_the_results": {"notes": ["Spin–orbit coupling is added to the collinear state by second variation. In r²SCAN the spin moments within atomic spheres are Fe 3.38, Pt1 0.08, Pt2 0.35 μB. The magnetic atoms are taken to be those of Fe.", "The easy axis is c. Spins at right angles to it, along a, cost 2.21 meV per magnetic atom more, so K = 3.88 MJ/m³, to within about 0.46 from the k-points and how they are summed.", "In meV per magnetic atom, the energy along a less that along c is made of +1.83 from spin–orbit coupling in second variation with smearing, +0.52 from removing the smearing and −0.14 from the dipolar fields between the atoms (without a sample's shape). Half the change in each element's spin–orbit energy is Fe −0.55, Pt +1.18, Au +0.09. That splits what two elements cause together equally between them, and would add up to the first part if second order were exact. Here the shares add up to +0.73, which is far from it, so they are at best a rough guide to which element causes the anisotropy.", "Orbital moments are means over a site's atoms, projected on orthogonalised (Löwdin) atomic orbitals, in second variation, and positive where parallel to the atom's spin.", "The dipolar part is summed over the spin density of the run without spin–orbit coupling. It leaves out each atom's field on itself, taking an atom to be all the points that lie nearest to it.", "In its projected form, r²SCAN sees the spin density only along the direction that is being tested, so a tilt of the spins away from that direction has no exchange field.", "By the DFT code's own check, second variation's spin–orbit part may be off even in sign, through terms of higher order in the coupling or too coarse a k-mesh.", "The finest k-mesh has 10,800 points. The directions' energies are summed on it by tetrahedra, which have no smearing but converge more slowly with the k-mesh. The density, the spin and orbital moments and the elements' shares have a Gaussian smearing of 0.1 eV. The PAW data and the cutoff, of 627 eV, are the defaults of the DFT code.", "The remaining notes are on the crystal's structure and ground state.", "The magnetic order is undecided, since the lowest states are too close to rank with confidence."]}, "run_times": {"this_property": ["r²SCAN single point (6 atoms, 400 k-points, spin-polarised): 26 s on 4 vCPUs (Intel Xeon).", "NumPy and SciPy, dipolar sum over the spin density: 4 s on 4 vCPUs (Intel Xeon).", "r²SCAN single point with force-theorem magnetic anisotropy, continued from the converged state, 2 runs (6 atoms, 400 k-points, spin-polarised): 2.6 min (3,200-point k-mesh for the non-self-consistent bands) and 5.6 min (10,800-point k-mesh for the non-self-consistent bands) on 4 vCPUs (Intel Xeon).", "Together these used 35 vCPU-minutes."]}}